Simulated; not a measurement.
{"material": "amorphous SiO₂/largely crystalline HfO₂ with an oxide layer of 75% Eu and 25% La", "family": "dipole layers between amorphous silica and largely crystalline hafnia", "design": {"dopant": "Eu", "codopant": "La", "share": 25}, "added_cations_1e14_per_cm2": {"Eu": 5.44, "La": 1.81}, "method": "Learned potentials made this structure. NEP89 quenched the two films, and PET-MAD relaxed them, and then, with every mass set to 25 u, melted the middle of the stack at 5000 K, held it at 3200 K for 4.5 ps, cooled it to 1400 K in 9 ps and then to 100 K, and relaxed it. r²SCAN in VASP at 420 eV (PAW, Γ point, dipole correction) then relaxed it for up to 12 steps, towards 0.12 eV/Å. Atoms tagged 0 stayed where the potentials put them, and those tagged 2 moved as one body. A threshold shift is the vacuum step of a blank, which is the same stack with a layer of HfO₂, less this stack's. The learned potential is poor for open 4f shells, so it melted Y in place of Eu, and only the DFT relaxation tells the two apart. There Eu is trivalent, with its 4f electrons held in the core, so their levels are left out of the gap. Our DFT code has no PAW file of Eu, Gd or Yb with 4f in the core, so VASP calculated these cells. The undoped ones are our DFT code's.", "check_against_measurements": "This method missed its check: for six elements, differences between mean shifts were 0.32 V off, where 0.25 was allowed and predicting no change gives 0.44. That supports a large change's direction, and not its size. The other quantities are unchecked. No measured shift was compared for Eu.", "limits": "There is no silicon channel, gate metal or fixed charge, and the layer was put at the interface by hand. The potentials have no explicit long-range electrostatics. PET-MAD's energies favour large dipoles more than r²SCAN's do, so it probably exaggerates differences between layers. The slab's free faces can set its gap. The melt's height is fixed by an assumed volume for each oxide, which the added thickness mostly repeats.", "note": "This is one small glass. Its step scatters from glass to glass by 0.6 to 1.2 V, depending on the layer, so only the mean of many is a prediction. A state's shares are of its weight inside VASP's PAW spheres, and another division would give other shares.", "zero_of_the_shifts": "The blank only adds HfO₂ to HfO₂, which should shift nothing, yet its vacuum step lies 0.26 ± 0.05 V from that of the stack with no layer, for an unknown cause. So the zero of these shifts is unsure by about that much, and those from the blank were mostly more negative than the measured ones.", "threshold_shift_of_all_cells_V": {"mean": -0.453, "standard_error": 0.068, "cells": 128, "mean_from_the_stack_with_no_layer": -0.188}, "r2SCAN": {"vacuum_step_hafnia_less_silica_eV": -0.82, "slab_gap_eV": 4.057, "highest_filled_state_shares": {"Si": 0.0, "O": 0.9, "Hf": 0.06, "Eu": 0.01, "La": 0.03}, "lowest_empty_state_shares": {"Si": 0.0, "O": 0.1, "Hf": 0.41, "Eu": 0.07, "La": 0.42}, "threshold_shift_V": -0.576, "largest_force_left_eV_per_angstrom": 0.098, "dopants": {"Eu": {"effective_coordination_number": 5.7, "oxygen_bond_angstrom": 2.336, "share_of_its_oxygens_on_Si": 0.38, "share_of_its_oxygens_on_Hf": 0.62}, "La": {"effective_coordination_number": 4.35, "oxygen_bond_angstrom": 2.391, "share_of_its_oxygens_on_Si": 0.57, "share_of_its_oxygens_on_Hf": 0.29}}, "Si_O_Si_bridges": 40, "oxygens_on_one_Si": 16, "O_O_bonds": 0}, "structure_from_the_learned_potentials": {"cell_angstrom": [10.5, 10.5, 29.0], "elements": "Si O O Si O O O O O O O O O O Si O O O O Si O Si O Si O O O Si O O Si O Si Si O O O O O Si O O Si Si Si Si Si O O O O O O Si Si O O O Si Si Si Si O O O O O O Si Si O O O O Hf O O Hf Hf O O Hf O O O O O Hf Hf O O Hf Hf O O Hf O O O O O Hf O O O Hf Hf Hf O O Hf O O O Hf O O O O O O O O Hf O Hf Hf Hf Hf O O O O O O O O Hf Hf Hf Hf O O O O O Eu O O La O O O O La Eu O Eu O Eu Eu Eu O O", "tags": "10011111001101001000000010101101100110010001010000011001001111001111100122122122222111111222112121112121222112121222112211221121211122121222111111111111111111111111", "positions_angstrom": [[5.791, 5.663, 9.745], [6.033, 1.217, 6.22], [3.886, 8.082, 8.536], [3.805, 3.132, 17.708], [0.625, 2.484, 11.094], [3.1, 7.459, 15.014], [9.821, 0.503, 9.948], [7.162, 5.037, 10.413], [4.447, 2.524, 7.947], [1.002, 2.716, 5.183], [4.199, 3.079, 12.237], [5.972, 2.752, 10.117], [8.086, 0.843, 7.906], [1.612, 8.074, 9.781], [3.244, 1.565, 8.476], [6.092, 9.52, 7.752], [1.49, 2.002, 15.336], [9.304, 9.105, 7.955], [6.905, 5.936, 5.948], [1.547, 9.244, 5.787], [5.449, 5.414, 8.199], [9.769, 4.477, 8.416], [0.288, 3.91, 7.316], [2.596, 6.413, 5.91], [4.599, 5.528, 13.518], [10.462, 9.365, 5.508], [7.852, 9.364, 10.065], [6.982, 0.121, 6.922], [1.346, 0.905, 17.78], [2.538, 4.187, 14.228], [2.14, 1.703, 5.798], [8.007, 2.824, 11.674], [6.526, 8.628, 10.67], [4.805, 9.402, 8.723], [7.857, 9.764, 5.854], [8.621, 3.387, 9.07], [2.965, 8.158, 12.193], [8.753, 5.523, 7.726], [1.642, 5.239, 5.312], [4.469, 3.229, 10.636], [5.622, 3.816, 6.047], [9.032, 7.354, 5.891], [8.516, 5.862, 6.162], [4.036, 3.976, 13.582], [4.952, 2.414, 6.396], [0.125, 0.941, 11.311], [9.152, 8.893, 6.319], [4.192, 6.049, 5.89], [2.104, 0.169, 5.246], [2.278, 7.878, 5.205], [9.487, 4.816, 5.3], [3.274, 2.252, 9.98], [1.27, 10.21, 11.489], [5.515, 5.344, 6.563], [2.284, 7.912, 8.287], [5.27, 9.589, 10.271], [2.138, 6.531, 7.465], [2.01, 1.713, 7.434], [8.762, 10.242, 8.999], [1.623, 8.575, 11.35], [0.609, 4.154, 11.173], [7.498, 3.401, 10.284], [3.814, 0.082, 8.314], [1.738, 9.137, 7.39], [0.1, 4.862, 9.752], [9.864, 0.885, 12.769], [6.128, 7.236, 9.914], [4.535, 4.871, 10.423], [2.188, 1.034, 16.37], [0.465, 4.179, 5.726], [3.65, 2.209, 5.448], [4.979, 3.202, 14.677], [7.318, 10.044, 23.75], [2.07, 3.033, 23.768], [5.618, 1.452, 15.645], [2.07, 10.037, 23.756], [4.514, 6.53, 23.817], [10.038, 9.645, 17.902], [5.943, 3.033, 22.276], [9.758, 3.036, 23.814], [7.318, 3.04, 23.744], [0.698, 10.038, 22.284], [9.759, 6.54, 23.808], [0.026, 5.157, 17.431], [6.09, 7.325, 15.218], [0.848, 10.126, 20.139], [5.663, 10.194, 14.809], [2.087, 1.252, 19.721], [8.039, 7.619, 19.895], [2.07, 6.54, 23.766], [4.514, 3.028, 23.812], [0.7, 3.039, 22.293], [1.784, 8.312, 19.672], [6.136, 2.902, 20.149], [10.083, 4.787, 21.998], [3.07, 8.373, 16.723], [2.106, 8.285, 21.804], [8.205, 3.024, 18.508], [6.075, 10.164, 20.152], [2.526, 3.995, 17.256], [7.354, 8.287, 21.799], [8.613, 1.926, 16.86], [10.081, 8.289, 21.992], [0.941, 6.44, 20.119], [2.109, 4.79, 21.811], [8.612, 8.288, 23.381], [3.362, 1.28, 23.389], [7.149, 1.315, 19.554], [9.362, 0.111, 16.107], [7.356, 4.795, 21.795], [0.001, 4.846, 19.384], [4.513, 10.03, 23.814], [6.989, 8.423, 18.444], [9.759, 10.038, 23.807], [8.609, 1.288, 23.378], [7.353, 1.288, 21.792], [8.874, 0.594, 18.672], [3.385, 7.442, 18.654], [10.082, 1.291, 21.994], [4.826, 1.281, 21.993], [7.592, 5.547, 16.987], [3.569, 2.441, 19.134], [4.832, 4.784, 22.001], [3.362, 8.28, 23.39], [6.625, 1.024, 17.376], [5.02, 8.611, 19.237], [8.61, 4.787, 23.381], [1.143, 4.018, 15.815], [5.944, 10.034, 22.282], [0.465, 5.743, 14.922], [3.31, 9.841, 19.636], [9.093, 7.843, 14.34], [2.106, 1.292, 21.804], [4.83, 8.281, 21.999], [8.709, 5.75, 19.625], [7.32, 6.539, 23.76], [7.412, 2.26, 15.212], [0.7, 6.538, 22.29], [5.949, 6.534, 22.287], [3.365, 4.781, 23.394], [9.227, 6.244, 16.008], [9.727, 8.423, 19.414], [10.036, 4.58, 12.358], [0.772, 3.01, 20.042], [1.291, 8.586, 17.685], [2.346, 10.056, 15.72], [1.999, 6.196, 13.284], [5.212, 3.884, 17.426], [8.092, 5.198, 14.316], [0.007, 9.624, 14.213], [6.016, 6.766, 20.092], [9.152, 8.073, 16.856], [9.777, 3.178, 15.762], [3.73, 1.692, 16.702], [8.694, 6.596, 12.529], [6.785, 4.664, 19.021], [6.667, 8.248, 12.225], [8.869, 3.045, 13.57], [0.451, 7.821, 12.258], [4.864, 8.078, 13.634], [6.14, 5.131, 15.429], [6.97, 8.937, 16.319], [1.968, 4.875, 11.576], [4.833, 9.113, 17.266]]}, "structure_after_r2SCAN": {"cell_angstrom": [10.5, 10.5, 29.0], "elements": "Si O O Si O O O O O O O O O O Si O O O O Si O Si O Si O O O Si O O Si O Si Si O O O O O Si O O Si Si Si Si Si O O O O O O Si Si O O O Si Si Si Si O O O O O O Si Si O O O O Hf O O Hf Hf O O Hf O O O O O Hf Hf O O Hf Hf O O Hf O O O O O Hf O O O Hf Hf Hf O O Hf O O O Hf O O O O O O O O Hf O Hf Hf Hf Hf O O O O O O O O Hf Hf Hf Hf O O O O O Eu O O La O O O O La Eu O Eu O Eu Eu Eu O O", "tags": "10011111001101001000000010101101100110010001010000011001001111001111100122122122222111111222112121112121222112121222112211221121211122121222111111111111111111111111", "positions_angstrom": [[5.839, 5.643, 9.733], [6.033, 1.217, 6.22], [3.886, 8.082, 8.536], [4.076, 2.967, 17.511], [0.665, 2.474, 11.02], [3.377, 7.304, 14.84], [9.899, 0.494, 9.879], [7.219, 5.011, 10.369], [4.447, 2.524, 7.947], [1.002, 2.716, 5.183], [4.349, 2.879, 12.144], [6.026, 2.721, 10.002], [8.086, 0.843, 7.906], [1.589, 8.019, 9.75], [3.244, 1.565, 8.476], [6.092, 9.52, 7.752], [1.748, 1.834, 15.134], [9.304, 9.105, 7.955], [6.905, 5.936, 5.948], [1.547, 9.244, 5.787], [5.449, 5.414, 8.199], [9.769, 4.477, 8.416], [0.288, 3.91, 7.316], [2.596, 6.413, 5.91], [4.766, 5.327, 13.343], [10.462, 9.365, 5.508], [7.889, 9.404, 10.027], [6.982, 0.121, 6.922], [1.668, 0.676, 17.538], [2.738, 4.006, 14.091], [2.14, 1.703, 5.798], [8.065, 2.776, 11.59], [6.598, 8.617, 10.599], [4.805, 9.402, 8.723], [7.857, 9.764, 5.854], [8.662, 3.36, 9.02], [3.074, 8.187, 12.069], [8.753, 5.523, 7.726], [1.642, 5.239, 5.312], [4.529, 3.18, 10.565], [5.622, 3.816, 6.047], [9.032, 7.354, 5.891], [8.516, 5.862, 6.162], [4.239, 3.794, 13.469], [4.952, 2.414, 6.396], [0.238, 0.913, 11.216], [9.152, 8.893, 6.319], [4.192, 6.049, 5.89], [2.104, 0.169, 5.246], [2.278, 7.878, 5.205], [9.487, 4.816, 5.3], [3.281, 2.233, 9.965], [1.418, 10.227, 11.327], [5.515, 5.344, 6.563], [2.284, 7.912, 8.287], [5.304, 9.559, 10.267], [2.138, 6.531, 7.465], [2.01, 1.713, 7.434], [8.797, 10.265, 8.973], [1.708, 8.585, 11.28], [0.728, 4.142, 11.066], [7.535, 3.37, 10.222], [3.814, 0.082, 8.314], [1.738, 9.137, 7.39], [0.134, 4.884, 9.707], [10.01, 0.798, 12.677], [6.184, 7.221, 9.864], [4.609, 4.826, 10.418], [2.498, 0.863, 16.126], [0.465, 4.179, 5.726], [3.65, 2.209, 5.448], [5.223, 3.046, 14.531], [7.66, 9.773, 23.45], [2.412, 2.762, 23.467], [5.93, 1.4, 15.532], [2.413, 9.767, 23.455], [4.856, 6.259, 23.516], [10.42, 9.502, 17.777], [6.285, 2.762, 21.976], [10.1, 2.766, 23.513], [7.66, 2.77, 23.443], [1.04, 9.768, 21.983], [10.102, 6.27, 23.507], [0.291, 4.954, 17.257], [6.277, 7.298, 14.907], [1.186, 9.861, 19.839], [5.972, 10.218, 14.588], [2.483, 0.953, 19.458], [8.372, 7.414, 19.593], [2.412, 6.27, 23.466], [4.856, 2.757, 23.511], [1.042, 2.769, 21.992], [2.129, 8.016, 19.405], [6.44, 2.624, 19.889], [10.425, 4.517, 21.698], [3.384, 8.222, 16.521], [2.448, 8.015, 21.503], [8.631, 2.89, 18.354], [6.412, 9.917, 19.883], [2.799, 3.84, 17.074], [7.697, 8.017, 21.498], [8.928, 1.778, 16.717], [10.423, 8.018, 21.692], [1.271, 6.176, 19.836], [2.452, 4.52, 21.51], [8.955, 8.018, 23.08], [3.704, 1.01, 23.088], [7.483, 1.067, 19.328], [9.633, -0.046, 15.98], [7.698, 4.525, 21.494], [0.279, 4.562, 19.192], [4.855, 9.76, 23.514], [7.349, 8.267, 18.151], [10.101, 9.768, 23.506], [8.951, 1.017, 23.077], [7.695, 1.018, 21.492], [9.23, 0.441, 18.513], [3.736, 7.23, 18.39], [10.424, 1.021, 21.693], [5.169, 1.011, 21.692], [7.835, 5.533, 16.839], [3.862, 2.265, 18.931], [5.174, 4.514, 21.701], [3.704, 8.009, 23.089], [6.959, 0.898, 17.229], [5.388, 8.411, 18.914], [8.952, 4.517, 23.08], [1.404, 3.865, 15.659], [6.286, 9.763, 21.981], [0.723, 5.614, 14.787], [3.652, 9.632, 19.339], [9.127, 7.898, 14.254], [2.448, 1.022, 21.504], [5.172, 8.011, 21.698], [9.054, 5.567, 19.426], [7.662, 6.269, 23.46], [7.701, 2.198, 15.113], [1.043, 6.268, 21.989], [6.291, 6.264, 21.986], [3.707, 4.511, 23.094], [9.534, 6.072, 15.918], [10.07, 8.201, 19.188], [10.215, 4.617, 12.266], [1.087, 2.744, 19.794], [1.639, 8.425, 17.467], [2.729, 9.901, 15.456], [2.272, 6.088, 13.142], [5.495, 3.677, 17.199], [8.365, 5.142, 14.221], [0.223, 9.536, 14.1], [6.35, 6.572, 19.798], [9.623, 7.894, 16.69], [10.074, 3.021, 15.636], [4.006, 1.54, 16.501], [8.809, 6.598, 12.461], [7.07, 4.48, 18.848], [6.814, 8.238, 12.135], [9.123, 2.962, 13.439], [0.551, 7.855, 12.214], [5.008, 8.404, 13.512], [6.333, 5.109, 15.222], [7.445, 8.804, 15.987], [2.149, 4.752, 11.387], [5.164, 8.945, 16.99]]}, "run_times": ["melt and quench of 2 cells with the learned potential PET-MAD, 64 runs (164 atoms): 1,841 to 7,386 s each on 4 vCPUs (AMD EPYC, Intel Xeon).", "r²SCAN relaxation in VASP, 128 runs (164 atoms): 1,684 to 7,032 s each on 16 vCPUs (AMD EPYC, Intel Xeon).", "HSE06 single point in VASP, 4 runs (164 atoms): 1,469 to 5,395 s each on 16 vCPUs (AMD EPYC, Intel Xeon)."]}